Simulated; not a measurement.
{"formula": "Zn2Ge3O8", "space_group": "P4_332", "property": "elastic stiffness", "method": {"name": "r²SCAN, from the stresses under strains of about 1% with the atoms relaxed, at 0 K", "program": "dft", "known_error": "In our tests of r²SCAN on semiconductors and insulators without moments, the bulk modulus was typically 6% from the measured one (167 crystals), and the shear modulus 4%, mostly too high (57)."}, "notes": ["The constants are the independent ones, in Voigt's notation.", "The first three moduli are a polycrystal's, as Hill's means of Reuss's and Voigt's bounds, and they give the sound speeds and the Debye temperature. The hydrostatic bulk modulus is a single crystal's, in the limit of zero pressure. The minimum conductivity is Cahill's estimate of what vibrations alone would carry in the same solid fully disordered, at high temperature, and isn't the crystal's.", "An elastically stable crystal can still have unstable vibrations.", "The remaining notes are on the crystal's structure and ground state.", "The gap in r²SCAN is typically 20 to 30% too narrow, by our tests."], "values": {"bulk_modulus_GPa": 163, "shear_modulus_GPa": 66.2, "young_modulus_GPa": 175, "poisson_ratio": 0.32, "elastically_stable": true, "elastic_constants_GPa": {"C11": 215, "C12": 137, "C44": 93.7}, "density_g_per_cm3": 5.71, "hydrostatic_bulk_modulus_GPa": 163, "bulk_modulus_bounds_GPa": [163, 163], "shear_modulus_bounds_GPa": [60.4, 72.0], "universal_anisotropy_index": 0.96, "bulk_over_shear_modulus": 2.46, "young_moduli_along_x_y_z_GPa": [109, 109, 109], "linear_compressibilities_along_x_y_z_per_TPa": [2.05, 2.05, 2.05], "longitudinal_sound_speed_km_per_s": 6.63, "transverse_sound_speed_km_per_s": 3.4, "mean_sound_speed_km_per_s": 3.81, "debye_temperature_K": 516, "minimum_lattice_thermal_conductivity_W_per_m_K": 1.5}, "measured": ["Measured: density 5.72 g/cm³ (ordered spinel, X-ray density)."], "structure": {"cell": {"a": 8.217}, "sites": [["Zn", "8c", 0.0027, 0.0027, 0.0027], ["Ge", "12d", 0.125, 0.3714, 0.8786], ["O", "8c", 0.3877, 0.3877, 0.3877], ["O", "24e", 0.0986, 0.1394, 0.3959]], "relaxed_in": "r²SCAN", "starting_structure": "a calculated one from the Materials Project"}, "ground_state": {"method": "r²SCAN", "program": "dft", "energy_above_hull_meV_per_atom": 5, "magnetic_order": "none"}, "run_times": {"this_property": ["r²SCAN relaxation in a fixed cell for the elastic constants, 3 runs (52 atoms, 32 k-points): from 36 s (3 steps) to 3.6 min (5 steps) on 16 vCPUs (AMD EPYC), summing to 5.5 min."]}}